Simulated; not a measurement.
{"formula": "CsTlZnF4", "space_group": "P2_1/m", "property": "electric field gradients and quadrupole couplings", "method": {"name": "r²SCAN", "program": "dft", "known_error": "In our tests on 74 crystals, 83 quadrupole couplings of various elements lay typically 10% from the measured ones, and within 25% four times in five, though small ones can be far off."}, "notes": ["The gradients are for atoms at rest. Vzz is the tensor's principal value of largest size. A coupling is the size of eQVzz/h, for the isotope's tabulated quadrupole moment Q (Stone, IAEA, INDC(NDS)-0833, 2021). A site's number counts its element's sites in the structure's order.", "Spin–orbit coupling is left out, which can move the gradients at and beside Tl. In our tests it moved some heavy elements' by next to nothing, and Bi's in Bi₂Se₃ by over half.", "We haven't compared a gradient at Tl with measurement, so the known error doesn't cover it.", "The remaining notes are on the crystal's structure and ground state.", "Without spin–orbit coupling, the gap in r²SCAN of a halide of Tl or Pb is typically about 10% too narrow.", "With spin–orbit coupling a gap in r²SCAN is usually too narrow, so it needn't be nearer the real one than the gap without."], "caution": "Some of these results are doubtful; see the notes after them.", "structure": {"cell": {"a": 5.637, "b": 6.234, "c": 8.197, "beta": 103.51}, "sites": [["Cs", "2e", 0.193, 0.25, 0.1069], ["Tl", "2e", 0.8243, 0.25, 0.4788], ["Zn", "2e", 0.4163, 0.25, 0.7252], ["F", "2e", 0.3618, 0.25, 0.4833], ["F", "2e", 0.757, 0.25, 0.8123], ["F", "4f", 0.2749, -0.0041, 0.7862]], "relaxed_in": "r²SCAN", "starting_structure": "a calculated one from the Alexandria database"}, "values": {"sites": {"Cs": {"Vzz_1e21_V_per_m2": -3.58, "asymmetry": 0.35, "isotope": "133Cs", "quadrupole_coupling_size_MHz": 0.297, "highest_NQR_line_MHz": 0.063}, "Tl": {"Vzz_1e21_V_per_m2": 7.62, "asymmetry": 0.92}, "Zn": {"Vzz_1e21_V_per_m2": 2.46, "asymmetry": 0.05, "Vzz_axis": "along c (towards a neighbouring F)", "isotope": "67Zn", "quadrupole_coupling_size_MHz": 7.25, "highest_NQR_line_MHz": 2.17}, "F1": {"Vzz_1e21_V_per_m2": 5.55, "asymmetry": 0.39}, "F2": {"Vzz_1e21_V_per_m2": 7.32, "asymmetry": 0.05}, "F3": {"Vzz_1e21_V_per_m2": 6.84, "asymmetry": 0.37}}}, "ground_state": {"method": "r²SCAN", "program": "dft", "energy_above_hull_meV_per_atom": 65, "magnetic_order": "none"}, "notes_on_the_results": {"notes": ["Where the asymmetry is near 1, Vzz's sign and axis say little."]}, "run_times": {"this_property": ["r²SCAN single point with electric field gradients (14 atoms, 150 k-points): 9 s on 16 vCPUs (Intel Xeon)."]}}